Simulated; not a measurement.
{"formula": "CuCrO2", "space_group": "R-3m", "property": "the electronic and static permittivities, Born charges and optical vibrations at Γ", "method": {"name": "the dielectric response, starting from the crystal as relaxed in B3LYP", "program": "our DFT code", "run_in": "B3LYP", "as_run": ["Our DFT code calculated the response to a field and the vibrations at Γ by perturbation theory in B3LYP, for the relaxed crystal, in its magnetic order and averaged over that order's domains. The force constants come from a coarser k-mesh than usual, on which soft polar vibrations come out too soft."], "by_quantity": ["birefringence: B3LYP, of the electrons alone, at long wavelengths; in size", "refractive index: B3LYP, of the electrons alone, at long wavelengths"], "in_general": "Perturbation theory gives the electronic permittivity and, except in most magnets, the Born charges. Where it can't take the ground state's functional, another stands in. Harmonic vibrations give the ions' part. Against measurements, r²SCAN's electronic permittivity was typically 5% off (HSE06's 2%), at worst 31% high or 66% low, and the top frequency 3%. Across 120 crystals, r²SCAN's static permittivity was typically 4% off below 20, and 21% above. Our DFT code gives the electrons' response and force constants. A repeat uses VASP. Our own scripts take slopes where runs give only forces or Berry phases, impose symmetry and sum rules, find the modes, and apply Gonze and Lee's formulas."}, "notes": ["Our DFT code calculated the response to a field and the vibrations at Γ by perturbation theory in B3LYP, for the relaxed crystal, in its magnetic order and averaged over that order's domains. The force constants come from a coarser k-mesh than usual, on which soft polar vibrations come out too soft."], "structure": {"cell": {"a": 3.017, "c": 17.16}, "sites": [["Cu", "3a", 0, 0, 0], ["Cr", "3b", 0, 0, 0.5], ["O", "6c", 0, 0, 0.1084]], "relaxed_in": "B3LYP", "starting_structure": "a measured one from the Crystallography Open Database"}, "values": {"electronic_permittivity": 5.58, "static_permittivity": 8.7, "refractive_index": 2.362, "birefringence": 0.248, "lowest_optical_vibration_at_Γ_in_cm⁻¹": 144, "highest_vibration_at_Γ_without_the_longitudinal_shift_in_cm⁻¹": 694, "highest_vibration_at_Γ_with_the_longitudinal_shift_in_cm⁻¹": 750}, "notes_on_the_results": {"notes": ["Electronic permittivity ε∞, with the ions held: 5.96 in the plane of a and b and 4.81 along c, with a mean of 5.58. Well below the gap and above the vibrations, the mean gives a refractive index of 2.362, and the birefringence is 0.248, with the lower index for a field along c.", "Born charges in e, as means over directions: Cu +0.88 (principal values +0.54, +0.54 and +1.55), Cr +3.18 (principal values +2.06, +3.74 and +3.74), O −2.03 (principal values −2.14, −2.14 and −1.81).", "Static permittivity, with the ions free and the cell held: 10.0 in the plane of a and b and 6.12 along c, with a mean of 8.74. Of the 3.16 that the ions add to the mean, 2.72 comes from the vibration at 475 cm⁻¹ (kinetic energy 68% O and 31% Cr) and 0.43 from that at 666 cm⁻¹ (78% O and 13% Cr). The polar vibrations' mean frequency, weighted by what each adds and taken over inverse squares, is 492 cm⁻¹.", "Optical vibrations at Γ, without the longitudinal shift, in cm⁻¹: 144* (×2), 369*, 444 (×2), 475* (×2), 666*, 694. Those marked * are infrared-active. The lowest one's kinetic energy is 56% Cu, 34% Cr and 10% O, and the highest one's 100% O. With the field that a long polar wave brings, the highest frequency in any direction is 750 cm⁻¹, and that vibration's kinetic energy is 78% O and 14% Cr."]}, "run_times": {"this_calculation": ["Our DFT code, B3LYP DFPT Γ-point phonons with their ground state (16 atoms, 24 k-points, spin-polarised): 43 min on 16 vCPUs (AMD EPYC).", "Our DFT code, B3LYP single point (16 atoms, 24 k-points, spin-polarised): 94 s on 16 vCPUs (Intel Xeon).", "Our DFT code, B3LYP DFPT permittivity and Born charges with their ground state (16 atoms, 24 k-points, spin-polarised): 13 min on 16 vCPUs (Intel Xeon).", "Our DFT code, B3LYP DFPT permittivity and Born charges with their ground state (16 atoms, 126 k-points, spin-polarised): 25 min on 32 vCPUs (AMD EPYC).", "Together these used 28 vCPU-hours."]}}